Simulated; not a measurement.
{"formula": "Mg2NiH4", "space_group": "C2/c", "property": "band gap", "method": {"name": "HSE06, without phonons or spin–orbit coupling, but for the values that name the coupling", "program": "dft", "known_error": "In our tests on eight compounds of Cr, Fe, Co or Ni without moments, HSE06's gap was always wider than the measured one, by 0.5 to 2.3 eV, about as much as it lay above plain r²SCAN's."}, "notes": ["HSE06's band edges were sought on its k-mesh, at points where the ground state's bands lie at or near their edges, and where its own levels pointed to a narrower gap. So a place that symmetry doesn't fix is usually taken from those bands, and is only rough.", "Coordinates of k are in the reciprocal axes of the conventional cell."], "values": {"band_gap_eV": 2.51, "gap_type": "indirect", "valence_top_at": "Γ", "conduction_bottom_at": "near k = (0.42, 0.03, 0.17)", "least_direct_gap_eV": 2.62, "least_direct_gap_at": "near k = (0.3, 0, 0.2)", "band_gap_with_spin_orbit_eV": 2.48}, "measured": ["Measured: band gap 1.68 eV (low-temperature monoclinic, powder, resistivity and reflection)."], "structure": {"cell": {"a": 14.259, "b": 6.349, "c": 6.426, "beta": 113.52}, "sites": [["Mg", "4e", 0, 0.025, 0.25], ["Mg", "4e", 0, 0.5275, 0.25], ["Mg", "8f", 0.236, 0.0129, 0.9207], ["Ni", "8f", 0.1202, 0.2301, 0.0822], ["H", "8f", 0.0116, 0.2921, 0.0554], ["H", "8f", 0.1235, 0.0106, 0.5771], ["H", "8f", 0.1385, 0.3146, 0.8776], ["H", "8f", 0.2093, 0.3059, 0.3025]], "relaxed_in": "r²SCAN", "starting_structure": "a calculated one from the Materials Project"}, "ground_state": {"method": "r²SCAN", "program": "dft", "energy_above_hull_meV_per_atom": 0, "band_gap_eV": 1.91, "magnetic_order": "none"}, "notes_on_the_results": {"notes": ["The gap with spin–orbit coupling is HSE06's, less the 0.03 eV that the coupling takes from the gap in r²SCAN on this structure."]}, "run_times": {"this_property": ["HSE06 single point with band energies (28 atoms, 48 k-points, bands at 6 k-points): 43 s on 16 vCPUs (AMD EPYC).", "r²SCAN+SOC single point with band energies (28 atoms, 36 k-points, with a search for the band edges over many further k-points): 18 s on 16 vCPUs (AMD EPYC).", "Together these used 16 vCPU-minutes.", "Of these, the runs added for a study of the band edges with spin–orbit coupling (methods run: r²SCAN+SOC) used 4.8 vCPU-minutes.", "A calculation may also rest on runs that weren't added for it."]}}